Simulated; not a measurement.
{"formula": "IrP3", "space_group": "Im-3", "property": "core-level shift in X-ray photoemission", "of": {"line": "Ir 4f", "reference": "iridium, in space group 225"}, "method": {"name": "r²SCAN without spin–orbit coupling, with a core electron taken out of one atom in a supercell of 64 atoms, and the valence electrons relaxed (ΔSCF). Our own script subtracts the reference crystal's result", "program": "VASP 6.6.1, with our DFT code and pydefect 0.10.1 for a charged supercell's images", "known_error": "In our tests on 31 lines of mostly covalent crystals with a gap and no oxygen or halogen, it missed the measured shifts by 0.3 eV on average, usually too high, and by about 0.9 in diamond, AlN and ZnS, while in ionic oxides most shifts were about 1 eV too high."}, "notes": ["The hole leaves the supercell charged. The screening part includes a correction of +0.16 eV for its periodic images, with the electrons' permittivity of 12.8 that our DFT code gives in r²SCAN.", "Counted from the valence band's top, as the known error's measurements of such crystals are too, a shift tells as much of that top as of the atom's charge. Counted from the Fermi level, as most spectra are, the line would lie higher by up to that top's real distance from the conduction band. The top is r²SCAN's, whose error differs between kinds of state, so a small shift between two crystals with unlike tops may be the functional's.", "A positive shift is a higher binding energy than the reference's. The initial-state part is from the level's depth in the ground state, and the screening part is positive where the hole is screened less well than in the reference. Satellites, vibrations and surfaces are left out.", "The level's depth is from the crystal's own cell, and the screening part from two runs of the supercell with the same settings, with the hole and without. There the hole's atom is a species of its own, and the others may have softer PAW files.", "The reference was calculated at its measured structure."], "caution": "The crystal's structure or ground state is in some doubt; see the notes after the results.", "structure": {"cell": {"a": 8.043}, "sites": [["Ir", "8c", 0.25, 0.25, 0.25], ["P", "24g", 0, 0.1392, 0.3542]], "relaxed_in": "r²SCAN", "starting_structure": "a calculated one from the Materials Project"}, "values": {"binding_energy_from_the_valence_band_top_eV": 62.08, "binding_energy_shift_eV": 1.28, "initial_state_part_eV": 0.44, "screening_part_eV": 0.84, "counted_from": "the valence band's top", "reference_counted_from": "the Fermi level"}, "ground_state": {"method": "r²SCAN", "program": "our DFT code", "energy_above_hull_meV_per_atom": 0, "magnetic_order": "none"}, "notes_on_the_results": {"notes": ["The remaining notes are on the crystal's structure and ground state.", "In r²SCAN, a gap as narrow as this crystal's is often half the real one, or less."]}, "run_times": {"this_property": ["Our DFT code, r²SCAN DFPT permittivity and Born charges with their ground state (16 atoms, 5×5×5 k-mesh, 7×7×7 k-mesh for the density and further k-points of its own for the field's response): 41 s on 16 vCPUs (AMD EPYC).", "pydefect, image-charge correction: 1 s on 4 vCPUs (Intel Xeon).", "Its runs, timed or not, include those on its reference."]}}